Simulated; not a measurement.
{"formula": "CaAl2S4", "space_group": "Fddd", "property": "lattice thermal conductivity", "of": {"temperature_K": 300}, "method": {"name": "the phonons' Boltzmann equation with three-phonon, four-phonon and isotope scattering, and wave-like tunnelling between branches, on forces from r²SCAN", "program": "The DFT code, phono3py 4.13 and FourPhonon 1.3, with our own scripts for the force constants", "known_error": "In our test of r²SCAN near 300 K on 44 crystals that are bonded in three dimensions, it lay typically 13% above single crystals' measured values and 50% above polycrystals', and one in ten was off by a factor of 2."}, "notes": ["The crystal is taken as perfectly ordered, and any mixing of its elements on one kind of site, as in a solid solution, would usually lower the conductivity, and greatly if their masses differ widely.", "The conductivity is a mean over directions, for the perfect lattice as it is at 0 K, whether or not that survives to this temperature.", "The force constants were fitted to the forces in 36 randomly displaced supercells, with Born charges found by perturbation theory with r²SCAN.", "The strongest bonds set the cubic forces' share, which says little of a loosely held atom.", "The carriers' medians are weighted by the heat that each mode carries, and that of the free path needn't be the product of the other two. These medians follow whichever modes still carry the heat, so more scattering can raise them.", "The carriers' speed along a direction is only its part that way, and the figures that name no direction are of the mean.", "Branches are counted from the lowest at each wavevector.", "The phonons' mesh has 180 wavevectors, and a listed mode's share of the heat is that of all its equivalent wavevectors together. The modes nearest Γ also stand for the longer waves that the mesh misses, so their shares, and those of the lowest frequencies, depend on the mesh.", "Tunnelling between branches is in the conductivity, and is left out of the shares of the heat and of the medians.", "An element's sites are numbered in the order in which the structure lists them.", "Wavevectors q are in the reciprocal axes of the conventional cell.", "The remaining notes are on the crystal's structure and ground state.", "The gap in r²SCAN is typically 20 to 30% too narrow, by our tests."], "values": {"conductivity_W_per_m_K": 2.4, "conductivity_by_axis_W_per_m_K": {"a": 3.4, "b": 2.4, "c": 1.5}, "isotopically_pure_conductivity_W_per_m_K": 2.5, "conductivity_in_100_nm_grains_W_per_m_K": 1.9, "conductivity_by_axis_within_one_100_nm_grain_W_per_m_K": {"a": 2.6, "b": 1.9, "c": 1.1}, "frequency_below_which_heat_is_carried_in_100_nm_grains_cm-1": {"50%": 67, "90%": 246}, "percent_of_heat_by_the_lowest_three_branches_in_100_nm_grains": 49, "lattice_thermal_diffusivity_mm2_per_s": 1.5, "isochoric_heat_capacity_MJ_per_m3_K": 1.63, "heat_carriers": {"median_free_path_nm": 22, "median_speed_km_per_s": 3.2, "median_lifetime_ps": 6.1, "percent_of_heat_capacity_that_carries_half_the_heat": 0.66}, "heat_carriers_along_the_best_direction": {"median_speed_km_per_s": 2.4, "median_lifetime_ps": 6.2, "percent_of_heat_capacity_that_carries_half_the_heat": 0.44}, "heat_carriers_along_the_worst_direction": {"median_speed_km_per_s": 2.4, "median_lifetime_ps": 7.1, "percent_of_heat_capacity_that_carries_half_the_heat": 0.27}, "frequency_below_which_heat_is_carried_cm-1": {"50%": 53, "90%": 202}, "percent_of_heat_by_frequency_cm-1": {"0 to 50": 47, "50 to 100": 33, "100 to 150": 6, "150 to 200": 4, "200 to 250": 3, "250 to 300": 0, "300 to 350": 2, "350 to 400": 1, "over 400": 4}, "percent_of_heat_by_branch": {"1": 14, "2": 25, "3": 21, "4": 7, "5": 3, "6": 3, "7 to 168": 28}, "modes_that_carry_the_most_heat": [{"branch": 3, "at": "q = (1/5, 0, 0)", "equivalent_wavevectors": 2, "frequency_cm-1": 40, "speed_km_per_s": 7.1, "lifetime_ps": 32, "percent_of_heat": 5.6}, {"branch": 2, "at": "q = (1/5, 1/3, 0)", "equivalent_wavevectors": 4, "frequency_cm-1": 32, "speed_km_per_s": 4.1, "lifetime_ps": 31, "percent_of_heat": 3.1}, {"branch": 2, "at": "q = (1/5, 0, 1/3)", "equivalent_wavevectors": 4, "frequency_cm-1": 29, "speed_km_per_s": 3.6, "lifetime_ps": 33, "percent_of_heat": 2.6}, {"branch": 3, "at": "q = (0, 1/3, 0)", "equivalent_wavevectors": 2, "frequency_cm-1": 34, "speed_km_per_s": 6.1, "lifetime_ps": 18, "percent_of_heat": 2.4}, {"branch": 3, "at": "q = (1/5, 0, 1/3)", "equivalent_wavevectors": 4, "frequency_cm-1": 47, "speed_km_per_s": 6.2, "lifetime_ps": 10, "percent_of_heat": 2.3}, {"branch": 2, "at": "q = (1/5, 1/3, 1/3)", "equivalent_wavevectors": 8, "frequency_cm-1": 36, "speed_km_per_s": 3.8, "lifetime_ps": 15, "percent_of_heat": 2.2}, {"branch": 3, "at": "q = (0, 0, 1/3)", "equivalent_wavevectors": 2, "frequency_cm-1": 29, "speed_km_per_s": 5.2, "lifetime_ps": 22, "percent_of_heat": 2.0}, {"branch": 3, "at": "q = (1/5, 1/3, 0)", "equivalent_wavevectors": 4, "frequency_cm-1": 50, "speed_km_per_s": 6.1, "lifetime_ps": 9.0, "percent_of_heat": 2.0}], "heat_capacity_weighted_anharmonic_linewidth_percent_of_frequency": 1.6, "cubic_forces_at_classical_thermal_displacements_percent_of_harmonic": 16, "four_phonon_percent_of_heat_carrying_phonons_scattering": 7, "tunnelling_percent_of_conductivity": 22}, "structure": {"origin_choice": 2, "cell": {"a": 12.084, "b": 20.072, "c": 20.233}, "sites": [["Ca", "8a", 0.125, 0.125, 0.125], ["Ca", "8b", 0.125, 0.125, 0.625], ["Ca", "16g", 0.125, 0.125, 0.3731], ["Al", "32h", 0.0841, 0.3038, 0.2499], ["Al", "32h", 0.1228, 0.2615, 0.7505], ["S", "32h", 0.001, 0.0002, 0.9155], ["S", "32h", 0.0011, 0.2503, 0.6661], ["S", "32h", 0.004, 0.3445, 0.4988], ["S", "32h", 0.0146, 0.079, 0.7509]], "relaxed_in": "r²SCAN", "starting_structure": "a calculated one from the Materials Project"}, "ground_state": {"method": "r²SCAN", "program": "dft", "energy_above_hull_meV_per_atom": 0, "magnetic_order": "none"}, "notes_on_the_results": {"notes": ["The conductivity would be 7% higher without four-phonon scattering, and 3% higher in the relaxation-time approximation.", "Our own correction for the longest sound waves, which phono3py's mesh samples poorly, gives 11% of the conductivity.", "The grains' walls are taken to scatter every phonon. The conductivity in grains includes 0.53 W/(m K) of tunnelling, which was calculated again with the walls' scattering added to the modes' widths. The values by axis within one grain include tunnelling.", "Tunnelling isn't calculated again for the mean values without four-phonon scattering and with one isotope of each element, but is held at 0.53 W/(m K).", "By the fitted force constants, the lowest optical mode at Γ is 68 cm⁻¹, moving the atoms mostly along b, with 67% of its kinetic energy on S (18% on S3 and 18% on S4) and 32% on Al (19% on Al1 and 13% on Al2); and the lowest mode of the waves that double the cell, at the zone-boundary point q = (0, 0, 1), is 41 cm⁻¹, moving the atoms mostly along b, with 60% of its kinetic energy on S (16% on S3 and 15% on S1), 26% on Al (14% on Al1 and 12% on Al2) and 14% on Ca. A mode can be low because its atoms are heavy, so these shares needn't show which atom is held most loosely.", "A separate calculation of its harmonic spectrum, by frozen waves, found no imaginary mode at its own wavevectors."]}, "run_times": {"this_property": ["Drawing of randomly displaced supercells: 4 s on 4 vCPUs (AMD EPYC).", "r²SCAN single point, 40 runs: from 19 s (224 atoms, 1 k-point) to 2.1 min (280 atoms, 4 k-points) on 16 vCPUs (AMD EPYC), summing to 34 min.", "r²SCAN DFPT permittivity and Born charges with their ground state (56 atoms, 2×2×2 k-mesh, further k-points of its own for the field's response): 54 s on 16 vCPUs (AMD EPYC).", "phono3py and FourPhonon, phonon Boltzmann transport with three-phonon scattering and randomly sampled four-phonon processes, after a fit of force constants to given forces (56 atoms, 180 three-phonon q-points): 40 min on 16 vCPUs (Intel Xeon).", "Together these used 20 vCPU-hours."]}}